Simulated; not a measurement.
{"formula": "ZnGaAl", "space_group": "C2/m", "property": "Bader charges", "method": {"name": "r²SCAN, with Bader's analysis of the density", "program": "our DFT code", "known_error": "In our tests on over 100 crystals, our DFT code's and VASP's mean charges of an element differed by 0.01 e in the median, and by about 0.3 e at most, in perchlorates, where our DFT code's match a calculation with all the electrons."}, "notes": ["A Bader charge is not an oxidation state: in a salt it's usually smaller, and in an alloy it also counts how the atoms share the space.", "Our own script averages the atoms' charges, and gives any maximum of the density on a bond between two like atoms of a non-metal or metalloid to those atoms.", "Electrons between the atoms, as in an electride, count as an atom's unless the density has a maximum there."], "structure": {"cell": {"a": 5.855, "b": 5.619, "c": 6.118, "beta": 103.92}, "sites": [["Zn", "4i", 0.1646, 0, 0.6874], ["Ga", "4i", 0.3207, 0, 0.3203], ["Al", "4g", 0, 0.2537, 0]], "relaxed_in": "r²SCAN", "starting_structure": "a calculated one from the Alexandria database"}, "values": {"mean_charges_e": {"Zn": -0.26, "Ga": -0.41, "Al": 0.67}, "mean_basin_volumes_Å3": {"Zn": 16.7, "Ga": 19.2, "Al": 13.0}}, "ground_state": {"method": "r²SCAN", "program": "our DFT code", "energy_above_hull_meV_per_atom": 60, "magnetic_order": "none"}, "run_times": {"this_property": ["Our DFT code, r²SCAN single point with Bader charges (6 atoms, 1,008 k-points): 51 s on 4 vCPUs (Intel Xeon)."]}}